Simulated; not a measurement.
{"formula": "AsS2", "space_group": "P2_1", "property": "point defect", "of": {"defect": "N on S's site", "site": ["S", "2a", 0.3186, 0.5054, 0.9783]}, "method": {"name": "r²SCAN+rVV10 supercell at one k-point, searched from several starting structures in PBEsol, corrected for its size, and set against HSE06's band edges", "program": "VASP 6.6.1, with our DFT code for the band edges and the permittivity, and pydefect 0.10.1 for the correction", "known_error": "Twenty-four acceptors' levels were 0.26 eV from measured ones on average, and mostly too deep; formation energies were 0.5 eV off for Schottky and Frenkel pairs, nearly all in halides, and a like calculation of neutral oxygen vacancies was 0.8 eV off."}, "notes": ["N₂ is taken as no richer than at 1000 K and 1 bar, and all else is at 0 K.", "Only the nearest neighbours are listed, so longer bonds may be left out.", "The remaining notes are on the crystal's structure and ground state.", "The gap in r²SCAN+rVV10 is typically 20 to 30% too narrow, by our tests."], "caution": "The crystal's structure or ground state is in some doubt; see the notes after the results.", "structure": {"cell": {"a": 7.154, "b": 10.007, "c": 7.922, "beta": 106.16}, "sites": [["As", "2a", 0.0355, 0, 0.3759], ["As", "2a", 0.1107, 0.5092, 0.1562], ["As", "2a", 0.2676, 0.2839, 0.9375], ["As", "2a", 0.4055, 0.2906, 0.4684], ["S", "2a", 0.0509, 0.2848, 0.6594], ["S", "2a", 0.0532, 0.2877, 0.1117], ["S", "2a", 0.237, 0.9742, 0.6592], ["S", "2a", 0.2693, 0.0007, 0.2194], ["S", "2a", 0.3186, 0.5054, 0.9783], ["S", "2a", 0.3191, 0.5065, 0.4359], ["S", "2a", 0.3616, 0.7885, 0.6858], ["S", "2a", 0.3957, 0.8154, 0.2457]], "relaxed_in": "r²SCAN+rVV10", "starting_structure": "a calculated one from the Materials Project"}, "values": {"host_band_gap_eV": 2.06, "stable_charges": [0, -1], "transition_levels": [{"charges": "0/-1", "above_valence_band_eV": 0.86, "below_conduction_band_eV": 1.19}], "formation_energy_with_fermi_level_at_valence_band_top_eV": {"+1": 3.61, "0": 3.21, "-1": 4.08}, "formation_energy_with_fermi_level_in_mid_gap_eV": 3.05, "growth_for_these_energies": {"favours_the_defect": "most", "chemical_potentials_from_elements_at_0_K_eV": {"N": -1.03, "S": 0.0}, "in_equilibrium_with": ["the phases into which the crystal would decompose, in its place", "N₂ gas at 1000 K and 1 bar", "solid As₂S₃ from the Materials Project"]}, "unpaired_electrons": {"0": 1, "-1": 0}, "capture_of_a_carrier": {"charge_before": 0, "captures": "electron", "zero_phonon_line_eV": 1.19, "relaxation_energy_eV": 0.41, "mean_phonon_energy_meV": 36, "huang_rhys_factor": 11.4, "classical_barrier_to_nonradiative_capture_eV": 0.38, "emission_peak_if_radiative_eV": 0.79, "emission_width_at_300_K_eV": 0.37}}, "ground_state": {"method": "r²SCAN+rVV10", "program": "our DFT code", "energy_above_hull_meV_per_atom": 18, "magnetic_order": "none"}, "notes_on_the_results": {"notes": ["Charges from +1 to −1 were calculated, in a supercell of 72 atoms whose images lie 10.0 Å apart. There, at one mean-value k-point, away from Γ, VASP relaxed nine defect structures with PBEsol, and then, with r²SCAN+rVV10, the best at each charge that the defect held. A relaxation stops, often at its first step in the second functional, once it is predicted to gain under 4 meV more in the first or 8 meV in the second, and that gain is counted. One that runs out of steps may have up to 50 meV left. The size correction (after Kumagai and Oba) uses a static permittivity of 7.4 to 13.7 by axis. Of three sites it is on the one that is lowest at a charge of −1, by 0.02 and 0.02 eV in PBEsol. Its other charges were started only there, and on another site its levels may differ. Of the eight sites that S has, only three were calculated.", "Aligned by the mean electrostatic potential, HSE06's valence-band top lies 0.31 eV below r²SCAN+rVV10's, and its conduction-band bottom 0.31 eV above r²SCAN+rVV10's, whose gap is 1.43 eV with the supercell's settings. Unless it is said below, a deep level stays put while those edges move, so its depth changes by that edge's shift.", "No positive state was found to be stable in the gap (though the crossing (+1/0) lies only 0.40 eV inside the valence band).", "At a charge of −1, it has 3 As at 1.87 to 2.13 Å, where S had 2 As at 2.26 to 2.32 Å, and lies 0.8 Å off the site. At a charge of 0, with one unpaired electron and 81% of the atoms' spin on two S, it has 3 As at 1.91 Å, where S had 2 As at 2.26 to 2.32 Å, and lies 0.8 Å off the site, and one As atom has moved 0.9 Å towards the defect's site.", "At a charge of +1 it or the atoms near it can rearrange, but the best such structure that was found misses being stable by 0.40 eV where it comes nearest: it has 1 S at 1.82 Å and 2 As at 1.91 Å, where S had 2 As at 2.26 to 2.32 Å, and lies 1.1 Å off the site.", "These energies put the crystal 18 meV per atom above its competing phases of other formulas, which is within the functional's error, so it is taken as level with them, which narrows the chemical potentials' range or fixes them.", "At a charge of 0 the defect can capture an electron from the conduction-band bottom, which frees 1.19 eV. The atoms then move, by 4.8 amu^½ Å in mass-weighted distance, and give 0.41 eV to phonons, so the emission peaks at 0.79 eV. By the forces that set off that motion, the phonons' mean energy is 36 meV, and so the Huang–Rhys factor is 11. That makes the band 0.29 eV wide at half its height in the cold, and 0.37 eV at 300 K. The two states' parabolas cross 0.38 eV up, which is the classical barrier to capture without light. Any error in HSE06's gap passes into these energies. Stiff modes rule the phonons' mean energy, so the Huang–Rhys factor is a lower bound. In our tests in GaN, this method's emission peaks were 0.15 to 0.9 eV too low.", "The remaining notes are on the crystal's structure and ground state.", "Only estimates put some other structures of this formula higher, so one may still be lower. They rest partly on a stored DFT result in ABINIT's r²SCAN, shifted by a fit to the scale of our DFT code's r²SCAN+rVV10, and partly on a structure that a learned potential relaxed, and DFT didn't."]}, "run_times": {"this_property": ["Our DFT code, r²SCAN single point (24 atoms, 20 k-points): 17 s on 4 vCPUs (AMD EPYC).", "Our DFT code, r²SCAN single point (24 atoms, 72 k-points): 19 s on 16 vCPUs (AMD EPYC).", "Our DFT code, r²SCAN single point with band energies, 2 runs (24 atoms): 12 s (40 k-points, bands at 4 k-points) and 29 s (20 k-points, bands at 69 k-points) on 16 vCPUs (AMD EPYC).", "Our DFT code, r²SCAN single point with band energies (24 atoms, 20 k-points, bands at 5 k-points): 25 s on 4 vCPUs (AMD EPYC).", "Our DFT code, HSE06 single point (24 atoms, 36 k-points): 2.6 min on 32 vCPUs (AMD EPYC).", "Our DFT code, r²SCAN DFPT Γ-point phonons, permittivity and Born charges with their ground state (24 atoms, 40 k-points, 40-point k-mesh for the density and further k-points of its own for the field's response): 3.9 min on 16 vCPUs (AMD EPYC).", "pydefect, finite-size charge corrections, 10 runs: 2 to 4 s each on 4 vCPUs, summing to 30 s.", "Its runs, timed or not, include those on the perfect crystal, and any on an element, but not those behind its hull of competing phases."]}}